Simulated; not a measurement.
{"material": "amorphous SiO₂/largely crystalline HfO₂ with an oxide layer of 75% Ca and 25% P", "family": "dipole layers between amorphous silica and largely crystalline hafnia", "design": {"dopant": "P", "codopant": "Ca", "share": 75}, "added_cations_1e14_per_cm2": {"Ca": 5.44, "P": 1.81}, "method": "Learned potentials made this structure. NEP89 quenched the two films, and PET-MAD relaxed them, and then, with every mass set to 25 u, melted the middle of the stack at 5000 K, held it at 3200 K for 4.5 ps, cooled it to 1400 K in 9 ps and then to 100 K, and relaxed it. r²SCAN at 500 eV (PAW, Γ point, dipole correction) then relaxed it for up to 12 steps, towards 0.12 eV/Å. Atoms tagged 0 stayed where the potentials put them, and those tagged 2 moved as one body. The undoped stacks' and crystalline oxides' values were calculated beforehand in the DFT code, with the same PAW files. A threshold shift is the vacuum step of a blank, which is the same stack with a layer of HfO₂, less this stack's. In trials with P alone, no chain of bonds joined the silica to the hafnia in 3 of 16 cells. The shift of such a cell is that of two separate faces with the oxide between them, and not of a bonded gate stack.", "check_against_measurements": "This method missed its check: for six elements, differences between mean shifts were 0.32 V off, where 0.25 was allowed and predicting no change gives 0.44. That supports a large change's direction, and not its size. The other quantities are unchecked. No measured shift was compared for Ca. No measured shift was compared for P.", "limits": "There is no silicon channel, gate metal or fixed charge, and the layer was put at the interface by hand. The potentials have no explicit long-range electrostatics. PET-MAD's energies favour large dipoles more than r²SCAN's do, so it probably exaggerates differences between layers. The slab's free faces can set its gap. The melt's height is fixed by an assumed volume for each oxide, which the added thickness mostly repeats.", "note": "This is one small glass. Its step scatters from glass to glass by 0.6 to 1.2 V, depending on the layer, so only the mean of many is a prediction. A state's shares are as the DFT code divides it among the atoms, and another division would give other shares.", "zero_of_the_shifts": "The blank only adds HfO₂ to HfO₂, which should shift nothing, yet its vacuum step lies 0.26 ± 0.05 V from that of the stack with no layer, for an unknown cause. So the zero of these shifts is unsure by about that much, and those from the blank were mostly more negative than the measured ones.", "threshold_shift_of_all_cells_V": {"mean": -0.69, "standard_error": 0.088, "cells": 128, "mean_from_the_stack_with_no_layer": -0.425}, "r2SCAN": {"vacuum_step_hafnia_less_silica_eV": -0.374, "slab_gap_eV": 4.475, "highest_filled_state_shares": {"Si": 0.0, "O": 0.95, "Hf": 0.04, "Ca": 0.0, "P": 0.0}, "lowest_empty_state_shares": {"Si": 0.02, "O": 0.48, "Hf": 0.46, "Ca": 0.04, "P": 0.0}, "threshold_shift_V": -1.154, "largest_force_left_eV_per_angstrom": 0.083, "dopants": {"Ca": {"effective_coordination_number": 5.1, "oxygen_bond_angstrom": 2.344, "share_of_its_oxygens_on_Si": 0.3, "share_of_its_oxygens_on_Hf": 0.57}, "P": {"effective_coordination_number": 3.96, "oxygen_bond_angstrom": 1.546, "share_of_its_oxygens_on_Si": 0.0, "share_of_its_oxygens_on_Hf": 0.5}}, "Si_O_Si_bridges": 45, "oxygens_on_one_Si": 6, "O_O_bonds": 0}, "structure_from_the_learned_potentials": {"cell_angstrom": [10.5, 10.5, 29.0], "elements": "Si O O O O O O O O O Si O Si O O Si Si Si O O O O Si O O O O O Si O O Si O O O Si Si O O O O O O O O Si O Si O O Si Si Si O Si Si Si Si O O Si O O Si O O O Si O O Si O O O Hf Hf Hf O O Hf Hf O O O O Hf O O O Hf O O Hf O O O Hf O O Hf Hf Hf O Hf O O O O Hf O Hf O O O Hf Hf O O O O Hf O Hf O Hf O O O O Hf O O O O O O O Hf O O O O Hf Hf O Ca P Ca Ca Ca O O Ca P O O O O O O O O Ca", "tags": "1011111110001011000010010010010011111100010010001011111110001100110001112112111111112222111212121212212112212222211121222121221212221121112112221111111111111111111", "positions_angstrom": [[7.596, 3.776, 11.619], [1.604, 3.578, 8.592], [9.306, 1.406, 9.591], [2.056, 7.17, 12.232], [7.637, 5.372, 11.928], [8.037, 9.705, 9.824], [7.088, 0.134, 12.163], [6.251, 3.453, 10.717], [5.528, 9.26, 10.537], [5.848, 6.997, 8.955], [1.526, 3.075, 7.059], [8.261, 9.441, 5.328], [7.344, 1.195, 13.355], [1.726, 1.472, 6.994], [9.898, 6.796, 11.805], [0.662, 7.843, 11.763], [8.939, 3.014, 5.974], [4.393, 4.19, 7.001], [9.164, 0.213, 7.451], [5.529, 4.785, 5.943], [4.866, 1.196, 10.302], [5.599, 0.946, 6.156], [9.341, 0.075, 5.833], [9.884, 1.095, 12.227], [7.541, 5.536, 7.512], [2.897, 3.779, 6.395], [4.631, 2.462, 12.584], [0.413, 10.182, 5.572], [8.28, 0.438, 8.771], [0.281, 8.916, 12.914], [4.138, 5.215, 8.234], [7.196, 8.347, 5.96], [1.729, 5.005, 10.915], [7.535, 8.036, 11.794], [0.877, 8.345, 10.209], [9.916, 2.042, 10.949], [2.08, 8.792, 9.2], [5.768, 3.922, 14.711], [1.435, 9.415, 7.811], [3.192, 10.084, 5.923], [8.231, 4.339, 5.271], [9.052, 3.438, 11.007], [5.116, 2.912, 7.697], [6.744, 0.899, 8.486], [8.368, 6.678, 9.702], [7.1, 5.345, 5.953], [7.702, 2.66, 6.998], [7.386, 6.855, 8.456], [2.942, 9.868, 10.092], [7.171, 6.848, 5.272], [1.953, 3.618, 10.134], [4.306, 6.515, 9.194], [4.866, 2.637, 10.988], [7.472, 2.73, 12.858], [4.49, 10.239, 9.766], [8.36, 6.703, 11.321], [7.052, 9.416, 11.084], [1.708, 10.411, 6.555], [7.702, 8.119, 7.49], [9.097, 1.572, 5.182], [5.089, 2.583, 14.181], [3.341, 5.004, 13.088], [4.488, 10.1, 8.152], [6.295, 1.896, 7.295], [3.132, 7.594, 8.794], [1.015, 2.504, 10.883], [5.653, 8.899, 5.978], [4.717, 10.113, 6.543], [10.487, 3.394, 6.485], [3.506, 3.291, 10.428], [2.874, 5.825, 11.817], [4.089, 6.173, 10.762], [4.645, 5.977, 23.817], [1.123, 7.796, 18.18], [2.629, 4.3, 19.594], [6.084, 9.48, 22.291], [10.322, 9.493, 18.311], [1.076, 0.781, 18.086], [6.359, 7.915, 18.076], [7.738, 0.753, 19.702], [2.39, 7.638, 19.733], [1.026, 2.31, 20.141], [6.292, 2.431, 20.168], [8.898, 6.018, 19.975], [2.203, 5.979, 23.766], [0.834, 2.479, 22.286], [9.896, 9.479, 23.817], [4.969, 0.73, 22.0], [0.997, 4.226, 18.506], [4.992, 2.491, 18.511], [8.83, 9.44, 19.744], [10.218, 7.729, 22.003], [5.081, 9.684, 18.437], [4.97, 7.728, 22.004], [9.244, 4.655, 14.929], [10.219, 4.23, 22.001], [10.396, 0.044, 13.98], [2.203, 2.479, 23.759], [3.55, 9.33, 19.632], [8.75, 4.227, 23.394], [6.087, 2.479, 22.296], [7.564, 4.294, 19.658], [9.896, 5.978, 23.817], [7.706, 7.621, 19.695], [3.614, 2.493, 20.009], [4.969, 4.228, 22.003], [2.245, 0.726, 21.804], [8.502, 0.753, 14.369], [0.835, 5.98, 22.291], [2.204, 9.482, 23.764], [3.497, 4.226, 23.392], [7.454, 2.481, 23.773], [7.497, 4.224, 21.81], [6.376, 3.88, 18.043], [10.224, 2.57, 18.512], [10.337, 5.97, 18.541], [7.497, 0.734, 21.81], [9.098, 7.636, 17.949], [7.496, 7.728, 21.809], [4.644, 9.478, 23.815], [3.497, 0.727, 23.389], [8.79, 2.523, 19.924], [6.084, 5.977, 22.293], [8.97, 4.356, 18.108], [3.498, 7.727, 23.393], [7.454, 9.482, 23.764], [6.294, 9.538, 20.11], [2.247, 4.23, 21.805], [1.027, 9.58, 20.094], [8.749, 7.728, 23.393], [9.898, 2.477, 23.814], [10.218, 0.728, 21.999], [5.621, 6.383, 16.145], [1.073, 6.058, 20.207], [4.645, 2.476, 23.818], [3.806, 0.793, 18.029], [6.375, 0.75, 18.081], [2.377, 0.752, 19.68], [7.454, 5.98, 23.766], [9.051, 0.786, 18.05], [6.423, 5.995, 20.164], [2.247, 7.728, 21.809], [0.834, 9.479, 22.289], [8.75, 0.728, 23.394], [7.292, 8.241, 15.744], [7.286, 4.563, 16.126], [0.074, 4.376, 15.628], [3.765, 4.898, 15.424], [7.796, 0.025, 16.285], [2.18, 2.891, 13.169], [0.02, 3.022, 16.428], [10.051, 9.61, 15.945], [9.52, 7.476, 15.617], [6.049, 7.78, 16.511], [1.331, 4.248, 14.773], [6.057, 1.254, 14.394], [4.941, 8.876, 16.486], [3.511, 6.081, 19.36], [3.682, 2.543, 14.935], [1.402, 1.106, 14.352], [0.283, 5.7, 16.472], [3.552, 3.687, 17.738], [2.184, 1.816, 16.336]]}, "structure_after_r2SCAN": {"cell_angstrom": [10.5, 10.5, 29.0], "elements": "Si O O O O O O O O O Si O Si O O Si Si Si O O O O Si O O O O O Si O O Si O O O Si Si O O O O O O O O Si O Si O O Si Si Si O Si Si Si Si O O Si O O Si O O O Si O O Si O O O Hf Hf Hf O O Hf Hf O O O O Hf O O O Hf O O Hf O O O Hf O O Hf Hf Hf O Hf O O O O Hf O Hf O O O Hf Hf O O O O Hf O Hf O Hf O O O O Hf O O O O O O O Hf O O O O Hf Hf O Ca P Ca Ca Ca O O Ca P O O O O O O O O Ca", "tags": "1011111110001011000010010010010011111100010010001011111110001100110001112112111111112222111212121212212112212222211121222121221212221121112112221111111111111111111", "positions_angstrom": [[7.487, 3.856, 11.577], [1.604, 3.578, 8.592], [9.282, 1.46, 9.543], [2.018, 7.226, 12.218], [7.541, 5.449, 11.884], [8.044, 9.725, 9.837], [7.0, 0.214, 12.117], [6.139, 3.522, 10.687], [5.506, 9.294, 10.519], [5.848, 6.997, 8.955], [1.526, 3.075, 7.059], [8.261, 9.441, 5.328], [7.239, 1.292, 13.298], [1.726, 1.472, 6.994], [9.856, 6.828, 11.82], [0.614, 7.886, 11.752], [8.939, 3.014, 5.974], [4.393, 4.19, 7.001], [9.164, 0.213, 7.451], [5.529, 4.785, 5.943], [4.802, 1.246, 10.239], [5.599, 0.946, 6.156], [9.341, 0.075, 5.833], [9.761, 1.172, 12.176], [7.541, 5.536, 7.512], [2.897, 3.779, 6.395], [4.536, 2.439, 12.546], [0.413, 10.182, 5.572], [8.28, 0.438, 8.771], [0.209, 8.986, 12.86], [4.138, 5.215, 8.234], [7.196, 8.347, 5.96], [1.671, 5.128, 10.804], [7.516, 8.097, 11.798], [0.839, 8.352, 10.186], [9.815, 2.127, 10.914], [2.062, 8.788, 9.2], [5.594, 3.983, 14.609], [1.435, 9.415, 7.811], [3.192, 10.084, 5.923], [8.231, 4.339, 5.271], [8.926, 3.504, 10.936], [5.116, 2.912, 7.697], [6.744, 0.899, 8.486], [8.372, 6.717, 9.698], [7.1, 5.345, 5.953], [7.702, 2.66, 6.998], [7.386, 6.855, 8.456], [2.916, 9.873, 10.086], [7.171, 6.848, 5.272], [1.878, 3.689, 10.134], [4.3, 6.523, 9.19], [4.78, 2.666, 10.967], [7.363, 2.822, 12.816], [4.457, 10.264, 9.759], [8.326, 6.756, 11.317], [7.022, 9.468, 11.077], [1.708, 10.411, 6.555], [7.702, 8.119, 7.49], [9.097, 1.572, 5.182], [4.943, 2.617, 14.141], [3.211, 4.989, 13.017], [4.488, 10.1, 8.152], [6.295, 1.896, 7.295], [3.124, 7.599, 8.786], [0.903, 2.618, 10.885], [5.653, 8.899, 5.978], [4.717, 10.113, 6.543], [10.487, 3.394, 6.485], [3.409, 3.327, 10.457], [2.811, 5.874, 11.773], [4.068, 6.204, 10.76], [4.225, 6.132, 23.561], [0.73, 7.918, 17.936], [2.227, 4.465, 19.362], [5.664, 9.635, 22.034], [9.955, 9.626, 18.045], [0.691, 0.932, 17.842], [6.021, 8.105, 17.797], [7.336, 0.898, 19.45], [1.996, 7.789, 19.487], [0.608, 2.441, 19.895], [5.882, 2.592, 19.916], [8.512, 6.159, 19.742], [1.784, 6.134, 23.51], [0.414, 2.634, 22.029], [9.476, 9.634, 23.561], [4.549, 0.885, 21.743], [0.607, 4.345, 18.263], [4.606, 2.65, 18.272], [8.422, 9.581, 19.458], [9.798, 7.884, 21.746], [4.69, 9.837, 18.163], [4.55, 7.883, 21.748], [8.998, 4.86, 14.621], [9.8, 4.385, 21.745], [10.252, 0.109, 13.928], [1.784, 2.635, 23.502], [3.148, 9.466, 19.332], [8.33, 4.383, 23.138], [5.667, 2.634, 22.039], [7.16, 4.449, 19.411], [9.476, 6.134, 23.561], [7.324, 7.755, 19.441], [3.206, 2.656, 19.761], [4.55, 4.383, 21.747], [1.825, 0.882, 21.547], [8.39, 0.861, 14.311], [0.415, 6.135, 22.035], [1.784, 9.638, 23.508], [3.077, 4.382, 23.135], [7.035, 2.637, 23.517], [7.078, 4.38, 21.554], [5.992, 4.031, 17.785], [9.818, 2.7, 18.271], [9.954, 6.104, 18.303], [7.077, 0.889, 21.554], [8.708, 7.731, 17.686], [7.076, 7.884, 21.553], [4.225, 9.633, 23.558], [3.078, 0.882, 23.132], [8.378, 2.676, 19.669], [5.664, 6.133, 22.037], [8.575, 4.516, 17.857], [3.079, 7.882, 23.136], [7.034, 9.637, 23.508], [5.875, 9.705, 19.844], [1.827, 4.386, 21.548], [0.634, 9.721, 19.841], [8.329, 7.883, 23.137], [9.478, 2.633, 23.558], [9.798, 0.883, 21.743], [5.306, 6.538, 15.905], [0.687, 6.194, 19.955], [4.225, 2.631, 23.561], [3.422, 0.96, 17.802], [5.983, 0.907, 17.826], [1.98, 0.899, 19.439], [7.035, 6.135, 23.51], [8.658, 0.938, 17.801], [6.022, 6.154, 19.892], [1.827, 7.884, 21.552], [0.414, 9.634, 22.033], [8.33, 0.884, 23.137], [6.976, 8.37, 15.464], [7.07, 4.752, 15.959], [-0.224, 4.511, 15.387], [3.579, 4.99, 15.339], [7.394, 0.13, 16.093], [2.053, 2.905, 13.108], [-0.4, 3.17, 16.177], [9.802, 9.672, 15.822], [9.216, 7.572, 15.371], [5.726, 7.944, 16.237], [1.084, 4.304, 14.621], [5.956, 1.316, 14.358], [4.627, 9.046, 16.183], [3.12, 6.239, 19.112], [3.535, 2.565, 14.884], [1.233, 1.181, 14.299], [-0.024, 5.823, 16.244], [3.167, 3.86, 17.5], [1.875, 2.073, 16.232]]}, "run_times": ["melt and quench of 2 cells with the learned potential PET-MAD, 64 runs (163 atoms): 2,156 to 5,299 s each on 4 vCPUs (AMD EPYC, Intel Xeon).", "r²SCAN relaxation, 128 runs (163 atoms): 114 to 1,486 s each on 16 vCPUs (AMD EPYC, Intel Xeon).", "HSE06 single point, 4 runs (163 atoms): 415 to 686 s each on 16 vCPUs (AMD EPYC, Intel Xeon)."]}